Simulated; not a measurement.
{"formula": "AgAuF4", "space_group": "I4/mcm", "property": "dielectric response", "method": {"name": "r²SCAN perturbation theory, at 0 K", "program": "dft", "known_error": "In our tests against measurements, in r²SCAN, electronic permittivities under 5, in transition metals' compounds, were typically 10% off (4 crystals), and static ones under 20 were 4% off (85, mostly measured at room temperature)."}, "notes": ["In our tests on crystals that have gaps under 1.5 eV and no Pb or Bi, the electronic permittivity was up to 40% off.", "The indices and the reflectance, at normal incidence, hold well below the gap and above the vibrations, and the polarisability is by Clausius and Mossotti's relation. A single permittivity is a mean over directions, and the single index and the reflectance follow from the mean electronic permittivity. The principal indices are listed lowest first, and the birefringence is their spread.", "Tensors have x along a and y in the plane of a and b, and a Born tensor is that of the atom at its site's listed position, with a row for each direction of the field.", "The listed frequencies are harmonic, at Γ and transverse, with each degenerate set given once. Stability away from Γ wasn't calculated.", "The values leave out spin–orbit coupling.", "The remaining notes are on the crystal's structure and ground state.", "r²SCAN puts Cu's and Ag's filled d levels too high, so such a compound's gap is typically 1 to 2 eV too narrow, and can close."], "caution": "Some of these results are doubtful; see the notes after them.", "structure": {"cell": {"a": 5.731, "c": 10.746}, "sites": [["Ag", "4a", 0, 0, 0.25], ["Au", "4d", 0, 0.5, 0], ["F", "16l", 0.1709, 0.6709, 0.1277]], "relaxed_in": "r²SCAN", "starting_structure": "a measured one from the Crystallography Open Database"}, "values": {"static_permittivity": 6.0, "electronic_permittivity": 4.06, "ionic_permittivity": 1.94, "refractive_index": 2.02, "principal_refractive_indices": [1.932, 1.932, 2.174], "birefringence": 0.242, "reflectance_below_the_gap": 0.113, "electronic_polarisability_Å3_per_formula_unit": 10.6, "static_permittivity_tensor": [[5.57, 0, 0], [0, 5.57, 0], [0, 0, 6.86]], "electronic_permittivity_tensor": [[3.73, 0, 0], [0, 3.73, 0], [0, 0, 4.72]], "born_charges_e": [{"site": "Ag", "mean": 1.29, "tensor": [[1.21, 0, 0], [0, 1.21, 0], [0, 0, 1.44]]}, {"site": "Au", "mean": 2.29, "tensor": [[2.03, 1.18, 0], [1.18, 2.03, 0], [0, 0, 2.82]]}, {"site": "F", "mean": -0.9, "tensor": [[-0.81, -0.39, -0.43], [-0.39, -0.81, -0.43], [-0.51, -0.51, -1.06]]}], "infrared_active_frequencies_cm-1": [80, 101, 108, 231, 233, 253, 544, 553], "permittivity_that_each_adds": [0.53, 0.2, 0.47, 0.01, 0.23, 0.02, 0.25, 0.23], "other_optical_frequencies_cm-1": [57, 66, 84, 110, 111, 129, 188, 199, 207, 214, 251, 251, 516, 520, 522, 546], "highest_polar_longitudinal_frequency_cm-1": 592}, "ground_state": {"method": "r²SCAN", "program": "dft", "energy_above_hull_meV_per_atom": 0, "magnetic_order": "none"}, "notes_on_the_results": {"notes": ["The least direct gap is only 1.36 eV in r²SCAN, whose gaps are usually too narrow, so the electronic permittivity and the figures that follow from it may be too large. In our tests r²SCAN's ε∞ was 7% above measurement in GaAs, but 29% in Cu₂O, whose band edge has d states.", "Of the 1.94 that the ions add to the mean permittivity, 0.53 comes from the vibration at 80 cm⁻¹ (kinetic energy 62% Au, 20% Ag and 19% F), 0.47 from that at 108 cm⁻¹ (72% Ag and 20% Au) and 0.25 from that at 544 cm⁻¹ (82% F and 18% Au). The polar vibrations' mean frequency, weighted by what each adds and taken over inverse squares, is 114 cm⁻¹.", "The lowest optical vibration's kinetic energy is 74% Au and 26% F, and the highest one's 82% F and 18% Au.", "The structure's symmetry forbids piezoelectricity."]}, "run_times": {"this_property": ["r²SCAN DFPT Γ-point phonons, permittivity and Born charges with their ground state (12 atoms, 147 k-points, 147-point k-mesh for the density and further k-points of its own for the field's response): 42 s on 16 vCPUs (AMD EPYC)."]}}